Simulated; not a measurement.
{"formula": "Ag3PbBr2F6", "space_group": "C2/m", "property": "orbital make-up of the electronic states", "method": {"name": "r²SCAN, with Löwdin's projections of the states", "program": "our DFT code", "known_error": "In our tests on 61 crystals, our DFT code and VASP agreed within 0.05 eV on a centre and 1 point on a share nine times in ten, but another choice of orbitals often changes a share by 10 to 60% of itself, and typically moves a centre by 0.1 eV, or by 0.3 for an early metal's d and 0.7 for a metal's p."}, "notes": ["Our DFT code projects the states on free atoms' orbitals, made orthogonal by Löwdin's method, and our own script averages over energy, so counts and shares are approximate.", "A shell's centre is the mean energy of the middle 80% of its filled states, over all its element's atoms, and its marks are the means around their 10% and 90% points. Its count includes its share of the bonds, so a formally empty shell has one too.", "What a shell has below the lowest energy that is counted, as in the 2s bands of N, O and F, is left out, so its count can be short.", "Energies are from the Fermi level, and states are counted down to −12 eV, or −17 for Pb 6s. A shell may have gaps between its marks, so its centre is a mean and needn't be a level. Weight in a distant band can pull a mark far out, and the centre too.", "Densities of states are of both spins, and are converged to about 5%, except beside narrow peaks and in dips. Those at the Fermi level are averaged over about 0.1 eV, so beside a steep edge they take in its tail.", "The rest of the states lies in shells that aren't named, such as most elements' outer s, or in no orbital, as between the atoms. Most metals' empty p shells aren't projected on, so their neighbours' counts and shares take in part of that weight.", "These states are calculated without spin–orbit coupling, which would split Br 4p and Pb 6p.", "The remaining notes are on the crystal's structure and ground state.", "Without a U, r²SCAN can turn an insulating oxide or halide with moments into a metal.", "r²SCAN can give a metal moments that are too large, or that the real one lacks, and can choose the wrong order."], "structure": {"cell": {"a": 13.27, "b": 6.758, "c": 4.954, "beta": 92.18}, "sites": [["Ag", "2a", 0, 0, 0], ["Ag", "4f", 0.25, 0.25, 0.5], ["Pb", "2d", 0, 0.5, 0.5], ["Br", "4i", 0.1856, 0, 0.8487], ["F", "4i", 0.3612, 0, 0.2893], ["F", "8j", 0.063, 0.2745, 0.2691]], "relaxed_in": "r²SCAN", "starting_structure": "a calculated one from the Alexandria database"}, "values": {"filled_shells": {"Ag 4d": {"electrons_per_atom": 9.8, "centre_eV": -2.21, "lower_mark_eV": -4.0, "upper_mark_eV": -0.9}, "Pb 6s": {"electrons_per_atom": 0.9, "centre_eV": -8.25, "lower_mark_eV": -8.3, "upper_mark_eV": -5.9}, "Pb 6p": {"electrons_per_atom": 0.7, "centre_eV": -5.03, "lower_mark_eV": -5.5, "upper_mark_eV": -2.8}, "Br 4p": {"electrons_per_atom": 5.4, "centre_eV": -2.37, "lower_mark_eV": -4.5, "upper_mark_eV": -0.4}, "F 2p": {"electrons_per_atom": 5.6, "centre_eV": -3.84, "lower_mark_eV": -5.5, "upper_mark_eV": -2.4}}, "states_at_the_fermi_level_per_eV_per_atom": 0.38, "mean_states_per_eV_per_atom_in_ranges_from_the_fermi_level": {"−1.5 to 0 eV": 0.69, "−0.3 to 0 eV": 0.55, "0 to 0.3 eV": 0.26, "0 to 1.5 eV": 0.059}, "shares_at_the_fermi_level_percent": {"Ag 4d": 46, "Br 4p": 39, "F 2p": 9, "the rest": 6}, "states_at_the_fermi_level_per_eV_per_atom_of_its_element": {"Ag 4d": 0.69, "Pb 6s": 0.008, "Pb 6p": 0.011, "Br 4p": 0.88, "F 2p": 0.07}}, "ground_state": {"method": "r²SCAN", "program": "our DFT code", "energy_above_hull_meV_per_atom": 24, "magnetic_order": "ferromagnetic"}, "notes_on_the_results": {"notes": ["Within 1.5 eV of the Fermi level the density of states, per eV and atom and averaged over about 0.1 eV, is highest (1.66) at the lower end of that range. Unaveraged, it is under 0.002, as in a gap or a very light band, from about +0.48 to +1.28 eV.", "The remaining notes are on the crystal's structure and ground state.", "The ground state's Fermi level lies about 0.5 eV below a gap of about 0.7 eV, with 1 hole between them for every 12 atoms."]}, "run_times": {"this_property": ["Our DFT code, r²SCAN single point with density of states (12 atoms, 252 k-points, 1,573-point k-mesh for the density of states, spin-polarised): 68 s on 16 vCPUs (AMD EPYC)."]}}